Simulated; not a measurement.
{"film": "Al3Ti", "face": "Al₃Ti(110)", "precursor": "Ti(CH3)2Cp2", "co_reactants": ["Al(N(CH3)2)3", "H2"], "abbreviations": {"CpH": "cyclopentadiene, C5H6", "Cp": "cyclopentadienyl, C5H5"}, "about": "A calculated cycle of thermal atomic layer deposition (ALD), in growth on one face of the film itself, so it says nothing of nucleation on another material. Its values are calculated, and use a measurement only where they say so. The precursor and the process may never have been tried, and volatility wasn't calculated. * marks an adsorbed species, (g) a gas and (s) a solid. Formulas show which atoms are joined, and no multiple bonds.", "caveat": "In rev-vdW-DF2's tests of this slab with Cl, CO and an adatom, a finer k-mesh than the energies' moved an energy of adsorption by up to 0.03 eV (1.9%), a wider cell (where the site was the same) by 0.007 eV (0.5%), and more held layers by 0.07 eV (4.5%), where the percentages are of those energies' mean size.", "series": ["Thermal ALD on Al₃Ti(110) with Al(N(CH3)2)3 and then H2, in which the metal's precursor changes", "Thermal ALD on Al₃Ti(110) from Ti(CH3)2Cp2, in which the co-reactant changes", "Thermal ALD from Ti(CH3)2Cp2 and Al(N(CH3)2)3 and then H2, in which the film or its face changes"], "conditions": "Ti(CH3)2Cp2 at 10 Pa for 2 s, then Al(N(CH3)2)3 at 100 Pa for 10 s, then H2 at 100 Pa for 10 s, each followed by 5 s in vacuum. Single Al(N(CH3)2)3 units are in equilibrium with larger molecules, which are taken to land as such units with no barrier.", "method": {"slab": "The slab was cut from the crystal at rev-vdW-DF2's lattice (a = 3.833, c = 8.610 Å), and is 8.1 Å thick, with its lowest 57% of atoms held and Al outermost. In rev-vdW-DF2 it had the lowest surface energy of 23 endings of 9 low-index faces that aren't polar, each in its smallest cell, at chemical potentials midway between those of the film's equilibria with its two neighbouring solids.", "dft": "Plane-wave PAW DFT in our DFT code. Each adsorbed fragment and each step was calculated alone on a slab about 11 to 14 Å wide. Learned potentials proposed poses and paths, and rev-vdW-DF2 gave the structures and the adsorbates' harmonic vibrations. r²SCAN+rVV10, optB88-vdW and RPBE are single points on those. optB88-vdW is close kin to rev-vdW-DF2, so their agreement shows little. RPBE has no dispersion, and can leave a molecule unbound on those structures, which acts as a false barrier to its landing, so its kinetics means little for bulky precursors.", "network": "The steps were listed by rule: the loss of each ligand, the scissions of small fragments, chosen transfers of H and of ligands, and the ways to volatile products. A step outside that list may be faster. A metal complex or silane that any of our cycles doses is taken only in the pose in which it lands, even where a step makes it on the face. Some have a form that is lower by 0.2 to about 2 eV, so such a step can be far too slow. A larger ligand breaks down only by the one or two routes that a rough search with the learned potential PET-MAD found easiest, and takes H in one order. That choice matters: for one Ru precursor, adding other cycles' carbon fragments cut the growth 7 to 600 times, and the precursor's own deposition thousands of times. The co-reactant by itself runs on all this cycle's steps, which depend on the precursor's ligands, so its own deposit, and whether growth counts as self-limited, can differ greatly between cycles on one face.", "rates": "Harmonic transition-state theory, on the adsorbates' own modes less a saddle's lowest, with those under 50 cm⁻¹ raised to that, and ideal gases with their full entropy. There's no tunnelling, and equivalent paths count once. Diffusion and a molecule's landing in its adsorbed state are assumed to have no barrier. An atom joins or leaves a solid, with no barrier, as a bare adatom. On a flat face a lone one usually lies well above the solid, so the last ligand may leave more easily at a real step or island. A metal atom can also do so with one of the face's O, as at a kink, and in a further run with one halogen. Either can give etching, which may or may not be real. Where DFT's layers of a compound film's own elements, or of Al or Zn, gather into islands, atoms also pass straight between those and the solids, which can speed etching as well as growth, though a step's values are a lone adatom's. Other atoms first have to leave theirs.", "simulation": "Our own mean-field rate equations, with 15 sites a nm² and nothing fitted to measurements, ran from the clean face for up to 100 cycles. Residues can go on building up for thousands, so even a growth that isn't marked as still changing may later fall, or stop. By-products never return, one with a metal, Si or B but no C or H leaves no faster than its vapour pressure in that functional allows (where it isn't also a reactant, and the calculated solids and 100 Pa of O2 can make it up; RPBE's is often many powers of ten above the others', and can give false etching), and the face keeps its structure. In a cycle, residues stay on top and block the face, and a solid that their chemical potentials favour is only noted. The precursor was also run by itself, on the steps that all its cycles on this face share, and once more with its metal's carbides, nitrides, oxides and phosphides free to grow and one atomic layer of the film within reach. Any carbon of its own can also become graphite, with no barrier, in a third such run, and in no other. In those three its own O, and its N except on a nitride, are crowded as its other fragments are. No other solid has a surface of its own, so the model can miss the growth of an oxide that ends a real window. The cycles ended sooner only where they repeated exactly, or were very slow to integrate. Any others are marked as still changing if their deposit varied by over 5% plus 0.005 atoms a nm² in the last 30, unless they swing. A swing's mean can depend on the time steps. The metal and each calculated compound of the film's two elements can grow, with no barrier to nucleation or to mixing, though a bare metal atom reaches a compound only through its pure solid, and one atomic layer of the earlier film can react in each cycle, or in the whole of a reactant's run by itself. Many windows rest on that depth. Bare foreign adatoms that are under 1e-20 a site name no solid, unless the face also holds islands of them, or bare carbon chains.", "crowding": "A fragment's binding weakens as in DFT's layers of it, or of one with the same two or more atoms other than H, and steeply beyond the densest, which a small cell can make too sharp for a large ligand. Any other, and NH3, is raised by the layer's spreading pressure times its van der Waals footprint, and if it's volatile by at most its binding. Any attraction in DFT's layers is left out, unless single atoms gather into islands. A gas with a calculated vapour pressure counts as volatile above 1e-4 Pa, a sharp switch that can itself start or stop the growth. Only this cycle's own layers lend their curves, so another cycle on this face may crowd the same fragment differently. A molecule that may lie on top of the layer takes almost no room, so one that evaporates slowly can pile up past a layer. A metal complex's saddle is raised as its reactants are, and any other by the mean of its two sides. There are no hydrogen bonds between unlike species, so NH3 and H2O are hindered too much. In 5678 of our rev-vdW-DF2 calculations of a fragment or a saddle in a layer of another, made after this rule was chosen, the mean rise was 0.52 eV, and 0.80 eV by this rule, whose mean error was 0.50 eV (77% of the rises' mean size). 40% of those layers were of O, CO, Cl or F, and 75% on pure metals. A full layer can jam, since a step's products need their whole size in it, which can give a false lack of growth. Growth can be very sensitive to those sizes: making one residue 7% smaller cut one cycle's a hundredfold, and giving fragments that differ only in H their own sizes, in place of one, moved some onsets by over 200 K, in several functionals alike. The model also assumes that H crowds only H, that bare metal atoms crowd only each other, that a co-reactant's own O, N, halogen, Si, B, Al or Zn species crowd only each other (but for O beside a halide or oxide precursor), and that all the rest crowd each other. In DFT's layers those groups do crowd each other. The assumption stands in for a real layer's defects and for reactions on top of it, so the groups' amounts can add up to more than a real face holds. One further run has a single group. Where a layer was calculated in two cells, and its lone fragment binds more strongly in the wider one than in the narrower, that gain is left out, as is any smaller repulsion."}, "checks_against_measurements": ["This model missed our pass mark against published processes (70% of each outcome right, and temperatures within 50 K, better than guessing their median and 75% in order). So did an earlier version, whose cases guided its changes. It ran at its own doses, on flat faces, and is fitted to no case, but wasn't built blind to any. Growth counted, self-limited or not, at any temperature that the paper tried, unless one foreign solid stayed favoured. The figures are rev-vdW-DF2's. Its new cases are too few for a pass. Of 6 processes that grew the metal, it grew it in 3, but all of those are just old cases with one more dose. In 6 that grew an oxide or a nitride, it grew no metal, but nothing else either. For 7 precursors, its temperatures of decomposition were a mean 219 K from the published ones (42% of the absolute temperature; +162 K with its sign), or 120 K (23%; +40 K) if their carbon can become graphite, against 85 K for guessing their median. Many of the published ones are only upper bounds, and one is disputed. On the old cases, which are no test of the changes, it grew the metal in 19 of the 24 that did (RPBE in 4, and rev-vdW-DF2 in 2 if every adsorbate crowds every other), and wrongly in 3 of the 11 that didn't. It was off by 78 K (16%; +58 K) in 18 lowest reported temperatures of growth, against 47 K for guessing, and by 267 K (50%; +255 K) in 8 of decomposition, or 126 K (24%; +37 K) with graphite, against 86 K. Temperatures outside 50 to 650 °C count as those ends, and without graphite 9 of the 15 precursors didn't decompose below 650 °C. Most of the processes that grew the metal burn the ligands of Ru, Rh or Ir, and none confirms the model's growth from a chloride, or of a silicide or an aluminide.", "Against the tabulated enthalpies of 26 whole reactions of 12 precursors (halides, carbonyls and RuO₄), for each molecule of precursor, the mean absolute error was 1.57 eV (47% of the mean size) in rev-vdW-DF2, 1.59 (47%) in r²SCAN+rVV10, 1.94 (57%) in optB88-vdW and 1.76 (52%) in RPBE. Every one was too far uphill in every method, so the methods' spread doesn't show this error. VASP repeated three of them in all but RPBE, and was a further 0.05 to 0.36 eV uphill (2% to 13% of the error). In rev-vdW-DF2, 93 differences between them of over 0.3 eV (5.1 on average) were 15% off, and 95% had the right sign. So rev-vdW-DF2 missed our pass mark (0.5 eV and 15%). For 3 that burn two precursors' ligands, the mean absolute error was 5.53 eV (8.9% of the mean size) in rev-vdW-DF2, 4.46 (7.1%) in r²SCAN+rVV10, 5.67 (9.1%) in optB88-vdW and 4.88 (7.8%) in RPBE. So rev-vdW-DF2 missed our pass mark (the same).", "Against 15 barriers of small molecules on Ru, Rh, Ir and NiAl, derived from measurements (three are those of functionals that match molecular beams, one of them RPBE), the mean absolute error was 0.41 eV (46% of the mean size) in rev-vdW-DF2, 0.50 (55%) in r²SCAN+rVV10, 0.35 (39%) in optB88-vdW and 0.16 (18%) in RPBE. On average rev-vdW-DF2 put the 7 from the gas 0.56 eV (77%) too low, the 5 splittings on the surface 0.29 eV (31%) too low and the 3 recombinations 0.28 eV (22%) too high. In rev-vdW-DF2, 29 differences between them of over 0.2 eV (0.87 on average) were 58% off, and 86% had the right sign. So rev-vdW-DF2 missed our pass mark (0.2 eV and 25%, with differences under 50% off and 85% right in sign). RPBE met it. Trends between faces are barely tested. No measured case had a halogen, a precursor or a large ligand, or was on Mo or a silicide.", "Against 9 binding energies of H, O and small molecules on Ru, Rh and Ir, derived from measurements, the mean absolute error was 0.33 eV (29% of the mean size) in rev-vdW-DF2, 0.49 (43%) in r²SCAN+rVV10, 0.33 (29%) in optB88-vdW and 0.29 (25%) in RPBE. In rev-vdW-DF2, all of them were too strong. RPBE's error is mostly that of NH₃ and two alkanes, which it binds too weakly or not at all. In rev-vdW-DF2, 7 differences between them of over 0.2 eV (0.61 on average) were 25% off, and 100% had the right sign. So rev-vdW-DF2 missed our pass mark (0.2 eV and 25%, with differences under 50% off and 85% right in sign). Trends between faces are barely tested. No measured case had a halogen, a precursor or a large ligand, or was on Mo or a compound."], "this_network": {"fragments": 92, "steps": {"with a saddle": 140, "with no saddle on their lowest proposed path": 1, "with an estimated top": 4}, "layers": 17}, "how_steps_are_given": "Each functional's list is the reaction energy and the barrier (electronic, in eV), and log10 of the rate constant per second at 200, 300 and 400 °C. All are for the bare face, and count from reactants that lie apart, so crowding changes them. A rate is the constant times each reactant's coverage, and a landing's is for one site at its dose's pressure. The bonds and the prefactor are rev-vdW-DF2's, and the prefactor goes with the electronic barrier at 300 °C. The lists of fastest steps rank only scissions, chosen transfers and desorption, and not additions or most other reverse steps, which may be faster.", "cycle": {"simulation": "rev-vdW-DF2's at 400 °C", "outcome": "no growth of Al3Ti, with solid AlN favoured", "route": "A closed route for one unit of film, which doesn't run at any useful rate. It's pieced together from the commonest steps in any of that simulation's cycles, with a preference for taking up a co-reactant and for ordinary by-products. On balance this route takes up no H2.", "net": {"reaction": "Ti(CH3)2Cp2(g) + 7/2 [Al(N(CH3)2)3]2(g) → Al3Ti(s) + 2 Al(N(CH3)2)2(CH3)(g) + 2 AlCp(g) + 17 CH3NCH2(g) + 17/2 H2(g)", "electronic energy, and free energy at 200, 300 and 400 °C with each gas at 1 bar, in eV": {"rev-vdW-DF2": [32.84, 10.32, 6.33, 2.34], "r²SCAN+rVV10": [36.6, 14.08, 10.1, 6.11], "optB88-vdW": [34.07, 11.55, 7.57, 3.58], "RPBE": [23.61, 1.09, -2.9, -6.89]}, "agreement": "The functionals disagree on the sign at 300 °C, where they differ by up to 13.00 eV, or 193% of its mean size.", "by_other_methods": {"about": "Enthalpy at 298 K, partly from measurement. The gases and the solid's free atoms are in each method, in Gaussians, with rev-vdW-DF2's vibrations. The atoms condense by their elements' measured enthalpies of sublimation (CRC Handbook, 2000), and a compound forms from its elements in rev-vdW-DF2. It has no spin–orbit coupling, whose lowering of a heavy atom would put deposition further downhill. No rate or simulation uses it. Against the tabulated enthalpies of 12 reductions of gaseous halides and oxides by H₂, the mean absolute error was 0.46 eV (20% of the mean size) in ωB97M-V, 0.55 (23%) in ωB97M(2) and 0.35 (15%) in CCSD(T). So ωB97M-V missed our pass mark (0.5 eV and 15%). On the 26 reactions by which the slabs' methods were checked, the mean absolute error was 0.72 eV (21% of the mean size) in ωB97M-V, 0.85 (25%) in ωB97M(2) and 0.32 (9.4%) in CCSD(T). On the 3 that burn ligands, the mean absolute error was 1.68 eV (2.7% of the mean size) in ωB97M-V, 1.68 (2.7%) in ωB97M(2) and 0.32 (2.1%) in CCSD(T) (on the 1 that gave a value). No scored case had Rh or Ir.", "enthalpy_at_25_°C_eV": {"ωB97M-V": 32.19, "ωB97M(2)": 32.27}}}, "doses": [{"dose": "Ti(CH3)2Cp2", "sum": "Ti(CH3)2Cp2(g) + 5 Al* → Al3Ti(s) + 2 AlCp(g) + 2/3 CCC* + 3 H2(g)", "steps": [{"step": "Ti(CH3)2Cp2(g) → Ti(CH3)2Cp2*", "rev-vdW-DF2": [-0.65, 0.0, 3.7, 3.7, 3.7], "r²SCAN+rVV10": [-0.68, 0.0, 3.7, 3.7, 3.7], "optB88-vdW": [-0.75, 0.0, 3.7, 3.7, 3.7], "RPBE": [0.19, 0.19, -3.3, -2.7, -2.2]}, {"step": "Ti(CH3)2Cp2* → Ti(CH3)Cp2* + CH3*", "rev-vdW-DF2": [-0.39, 0.26, 10.9, 11.3, 11.7], "r²SCAN+rVV10": [-0.26, 0.1, 12.6, 12.8, 12.9], "optB88-vdW": [-0.34, 0.22, 11.3, 11.7, 11.9], "RPBE": [0.06, 0.22, 11.4, 11.8, 12.0], "bonds_at_the_saddle": "Ti–C 3.38 Å", "log10_prefactor": 13.7}, {"step": "Ti(CH3)Cp2* → TiCp2* + CH3*", "note": "Its top isn't a converged saddle, but is held where a learned potential's was.", "rev-vdW-DF2": [0.22, 0.25, 10.3, 10.8, 11.1], "r²SCAN+rVV10": [0.21, 0.21, 11.8, 12.0, 12.1], "optB88-vdW": [0.24, 0.24, 11.0, 11.3, 11.6], "RPBE": [0.15, 0.15, 12.4, 12.5, 12.5], "log10_prefactor": 13.0}, {"step": "TiCp2* → Ti(Cp)* + (Cp)*", "rev-vdW-DF2": [-0.44, 0.12, 11.2, 11.5, 11.6], "r²SCAN+rVV10": [-0.6, 0.03, 12.1, 12.2, 12.3], "optB88-vdW": [-0.47, 0.08, 11.6, 11.8, 11.9], "RPBE": [-0.77, 0.0, 12.6, 12.6, 12.6], "bonds_at_the_saddle": "Ti–C 3.64 Å", "log10_prefactor": 12.5}, {"step": "Ti(Cp)* → Ti(cyclo[CCHCHCHCH])* + H*", "rev-vdW-DF2": [0.64, 1.7, -4.1, -1.2, 0.8], "r²SCAN+rVV10": [0.74, 1.96, -6.8, -3.5, -1.1], "optB88-vdW": [0.63, 1.76, -4.7, -1.8, 0.3], "RPBE": [0.93, 1.9, -6.2, -3.0, -0.7], "bonds_at_the_saddle": "C–H 1.62 Å", "log10_prefactor": 13.7}, {"step": "Ti(cyclo[CCHCHCHCH])* → Ti* + cyclo[CCHCHCHCH]*", "rev-vdW-DF2": [1.87, 2.01, -7.8, -4.1, -1.4], "r²SCAN+rVV10": [1.96, 2.1, -8.7, -4.8, -2.1], "optB88-vdW": [1.81, 1.95, -7.1, -3.5, -0.9], "RPBE": [1.87, 1.95, -7.1, -3.5, -1.0], "bonds_at_the_saddle": "Ti–C 3.55 Å", "log10_prefactor": 13.6}, {"step": "CH3* → CH2* + H*", "times": "2", "rev-vdW-DF2": [0.15, 0.98, 3.3, 4.8, 5.8], "r²SCAN+rVV10": [0.12, 0.95, 3.6, 5.0, 6.0], "optB88-vdW": [0.17, 1.08, 2.2, 3.9, 5.1], "RPBE": [0.5, 1.29, 0.0, 2.0, 3.5], "bonds_at_the_saddle": "C–H 1.68 Å", "log10_prefactor": 13.3}, {"step": "CH2* → CH* + H*", "times": "2", "rev-vdW-DF2": [0.23, 0.62, 7.5, 8.5, 9.2], "r²SCAN+rVV10": [0.24, 0.68, 6.9, 7.9, 8.7], "optB88-vdW": [0.27, 0.65, 7.2, 8.2, 8.9], "RPBE": [0.42, 0.71, 6.6, 7.7, 8.5], "bonds_at_the_saddle": "C–H 1.67 Å", "log10_prefactor": 14.0}, {"step": "CH* → C* + H*", "times": "2/3", "rev-vdW-DF2": [0.78, 1.22, 1.5, 3.6, 5.0], "r²SCAN+rVV10": [0.83, 1.34, 0.3, 2.6, 4.2], "optB88-vdW": [0.74, 1.19, 1.8, 3.8, 5.3], "RPBE": [0.88, 1.3, 0.7, 2.9, 4.4], "bonds_at_the_saddle": "C–H 1.82 Å", "log10_prefactor": 14.3}, {"step": "2 CH* → C2H2*", "times": "2/3", "rev-vdW-DF2": [-0.17, 0.6, 6.7, 7.8, 8.6], "r²SCAN+rVV10": [-0.13, 0.7, 5.7, 7.0, 7.9], "optB88-vdW": [-0.13, 0.57, 7.0, 8.1, 8.9], "RPBE": [-0.27, 0.48, 8.0, 8.9, 9.5], "bonds_at_the_saddle": "C–C 2.08 Å", "log10_prefactor": 13.1}, {"step": "C2H2* → CHC* + H*", "times": "2/3", "rev-vdW-DF2": [0.56, 1.04, 4.1, 5.8, 7.0], "r²SCAN+rVV10": [0.61, 1.06, 3.9, 5.6, 6.8], "optB88-vdW": [0.54, 1.05, 4.0, 5.7, 6.9], "RPBE": [0.65, 0.96, 4.9, 6.4, 7.5], "bonds_at_the_saddle": "C–H 1.72 Å", "log10_prefactor": 14.9}, {"step": "CHC* → C2* + H*", "times": "2/3", "rev-vdW-DF2": [0.48, 1.13, 2.6, 4.5, 5.9], "r²SCAN+rVV10": [0.54, 1.21, 1.8, 3.8, 5.3], "optB88-vdW": [0.47, 1.1, 3.0, 4.9, 6.2], "RPBE": [0.53, 1.1, 3.0, 4.8, 6.1], "bonds_at_the_saddle": "C–H 1.83 Å", "log10_prefactor": 14.5}, {"step": "cyclo[CCHCHCHCH]* + H* → (Cp)*", "rev-vdW-DF2": [-0.5, 0.51, 8.1, 9.0, 9.6], "r²SCAN+rVV10": [-0.49, 0.51, 8.1, 9.0, 9.6], "optB88-vdW": [-0.48, 0.63, 6.9, 8.0, 8.8], "RPBE": [-0.67, 0.54, 7.8, 8.7, 9.4], "bonds_at_the_saddle": "C–H 1.64 Å", "log10_prefactor": 13.5}, {"step": "Al* + (Cp)* → Al(Cp)*", "times": "2", "rev-vdW-DF2": [-0.42, 0.37, 8.6, 9.3, 9.7], "r²SCAN+rVV10": [-0.59, 0.39, 8.4, 9.1, 9.6], "optB88-vdW": [-0.38, 0.39, 8.4, 9.1, 9.6], "RPBE": [-0.54, 0.38, 8.5, 9.2, 9.7], "bonds_at_the_saddle": "Al–C 2.56 Å", "log10_prefactor": 12.5}, {"step": "Al(Cp)* → AlCp(g)", "times": "2", "rev-vdW-DF2": [1.94, 1.94, -3.7, -0.3, 2.1], "r²SCAN+rVV10": [2.32, 2.32, -7.8, -3.7, -0.8], "optB88-vdW": [1.86, 1.86, -2.8, 0.4, 2.7], "RPBE": [1.3, 1.3, 3.1, 5.3, 6.8], "log10_prefactor": 16.7}, {"step": "C2* + C* → CCC*", "times": "2/3", "rev-vdW-DF2": [-1.58, 0.79, 4.4, 5.9, 6.9], "r²SCAN+rVV10": [-1.74, 0.88, 3.5, 5.1, 6.3], "optB88-vdW": [-1.57, 0.78, 4.5, 6.0, 7.0], "RPBE": [-1.68, 0.93, 3.0, 4.7, 5.9], "bonds_at_the_saddle": "C–C 2.04 Å", "log10_prefactor": 12.9}, {"step": "2 H* → H2*", "times": "3", "note": "Its top is the highest of several saddles.", "rev-vdW-DF2": [0.25, 0.7, 6.2, 7.6, 8.6], "r²SCAN+rVV10": [0.32, 0.78, 5.4, 7.0, 8.1], "optB88-vdW": [0.21, 0.68, 6.4, 7.8, 8.8], "RPBE": [-0.02, 0.54, 7.9, 9.1, 9.9], "bonds_at_the_saddle": "H–H 0.78 Å", "log10_prefactor": 13.8}, {"step": "H2* → H2(g)", "times": "3", "rev-vdW-DF2": [0.05, 0.05, 11.3, 11.2, 11.1], "r²SCAN+rVV10": [0.05, 0.05, 11.3, 11.2, 11.2], "optB88-vdW": [0.06, 0.06, 11.1, 11.1, 11.0], "RPBE": [-0.01, 0.0, 11.9, 11.8, 11.6], "log10_prefactor": 11.7}, {"step": "Ti* → Ti(s)", "reaction_energy_eV": {"rev-vdW-DF2": -0.8, "r²SCAN+rVV10": -0.58, "optB88-vdW": -0.79, "RPBE": -0.67}}, {"step": "1/2 Ti(s) + Al* → 1/2 TiAl2(s)", "times": "2", "reaction_energy_eV": {"rev-vdW-DF2": -0.69, "r²SCAN+rVV10": -0.79, "optB88-vdW": -0.66, "RPBE": -0.66}}, {"step": "TiAl2(s) + Al* → Al3Ti(s)", "reaction_energy_eV": {"rev-vdW-DF2": -0.32, "r²SCAN+rVV10": -0.39, "optB88-vdW": -0.29, "RPBE": -0.32}}]}, {"dose": "Al(N(CH3)2)3", "sum": "7/2 [Al(N(CH3)2)3]2(g) → 2 Al(N(CH3)2)2* + 5 Al* + 17 CH3NCH2(g) + 17/2 H2(g)", "steps": [{"step": "[Al(N(CH3)2)3]2(g) → 2 Al(N(CH3)2)3*", "times": "7/2", "rev-vdW-DF2": [-3.46, 0.0, 4.7, 4.6, 4.3], "r²SCAN+rVV10": [-3.59, 0.0, 4.7, 4.6, 4.5], "optB88-vdW": [-3.37, 0.0, 4.7, 4.6, 4.5], "RPBE": [-1.0, 0.0, -0.3, -1.9, -4.0]}, {"step": "Al(N(CH3)2)3* → Al(N(CH3)2)2* + N(CH3)2*", "times": "7", "rev-vdW-DF2": [-0.44, 0.67, 6.0, 7.2, 8.1], "r²SCAN+rVV10": [-0.44, 0.78, 4.8, 6.3, 7.3], "optB88-vdW": [-0.38, 0.69, 5.8, 7.1, 8.0], "RPBE": [-0.58, 0.65, 6.3, 7.4, 8.3], "bonds_at_the_saddle": "Al–N 3.37 Å", "log10_prefactor": 13.1}, {"step": "Al(N(CH3)2)2* → Al(N(CH3)2)* + N(CH3)2*", "times": "5", "rev-vdW-DF2": [0.6, 1.16, 1.7, 3.9, 5.4], "r²SCAN+rVV10": [0.65, 1.28, 0.4, 2.8, 4.4], "optB88-vdW": [0.63, 1.17, 1.7, 3.8, 5.3], "RPBE": [0.62, 1.12, 2.2, 4.2, 5.7], "bonds_at_the_saddle": "Al–N 3.14 Å", "log10_prefactor": 14.1}, {"step": "Al(N(CH3)2)* → Al* + N(CH3)2*", "times": "5", "rev-vdW-DF2": [-0.17, 0.66, 6.7, 7.9, 8.8], "r²SCAN+rVV10": [-0.17, 0.79, 5.4, 6.8, 7.8], "optB88-vdW": [-0.19, 0.63, 7.1, 8.2, 9.0], "RPBE": [-0.2, 0.54, 8.0, 9.0, 9.7], "bonds_at_the_saddle": "Al–N 3.10 Å", "log10_prefactor": 13.7}, {"step": "N(CH3)2* → CH3NCH2* + H*", "times": "17", "rev-vdW-DF2": [0.84, 1.24, 1.4, 3.4, 4.8], "r²SCAN+rVV10": [0.94, 1.33, 0.4, 2.6, 4.1], "optB88-vdW": [0.82, 1.31, 0.6, 2.8, 4.3], "RPBE": [1.16, 1.48, -1.1, 1.3, 3.1], "bonds_at_the_saddle": "C–H 1.60 Å", "log10_prefactor": 14.3}, {"step": "CH3NCH2* → CH3NCH2(g)", "times": "17", "rev-vdW-DF2": [1.36, 1.36, 4.2, 6.6, 8.2], "r²SCAN+rVV10": [1.42, 1.42, 3.6, 6.1, 7.8], "optB88-vdW": [1.43, 1.43, 3.5, 6.0, 7.8], "RPBE": [0.39, 0.39, 13.0, 13.1, 13.1], "log10_prefactor": 18.6}, {"step": "2 H* → H2*", "times": "17/2", "values": "as above"}, {"step": "H2* → H2(g)", "times": "17/2", "values": "as above"}]}, {"dose": "H2", "sum": "2 Al(N(CH3)2)2* + 2/3 CCC* + 3 H2(g) → 2 Al(N(CH3)2)2(CH3)(g)", "steps": [{"step": "CCC* → C2* + C*", "times": "2/3", "rev-vdW-DF2": [1.58, 2.37, -11.4, -7.0, -4.0], "r²SCAN+rVV10": [1.74, 2.62, -14.0, -9.2, -5.9], "optB88-vdW": [1.57, 2.35, -11.2, -6.9, -3.9], "RPBE": [1.68, 2.6, -13.8, -9.1, -5.7], "bonds_at_the_saddle": "C–C 2.04 Å", "log10_prefactor": 13.8}, {"step": "H2(g) → H2*", "times": "3", "rev-vdW-DF2": [-0.05, 0.0, 5.8, 5.7, 5.7], "r²SCAN+rVV10": [-0.05, 0.0, 5.8, 5.7, 5.7], "optB88-vdW": [-0.06, 0.0, 5.8, 5.7, 5.7], "RPBE": [0.01, 0.01, 5.8, 5.7, 5.7]}, {"step": "H2* → 2 H*", "times": "3", "note": "Its top is the highest of several saddles.", "rev-vdW-DF2": [-0.25, 0.45, 5.3, 6.2, 6.7], "r²SCAN+rVV10": [-0.32, 0.46, 5.3, 6.2, 6.7], "optB88-vdW": [-0.21, 0.47, 5.2, 6.0, 6.6], "RPBE": [0.02, 0.55, 4.3, 5.3, 6.0], "bonds_at_the_saddle": "H–H 0.78 Å", "log10_prefactor": 10.2}, {"step": "C2* + H* → CHC*", "times": "2/3", "rev-vdW-DF2": [-0.48, 0.65, 6.4, 7.6, 8.5], "r²SCAN+rVV10": [-0.54, 0.67, 6.1, 7.4, 8.3], "optB88-vdW": [-0.47, 0.63, 6.6, 7.8, 8.6], "RPBE": [-0.53, 0.58, 7.2, 8.3, 9.0], "bonds_at_the_saddle": "C–H 1.83 Å", "log10_prefactor": 13.3}, {"step": "CHC* → CH* + C*", "times": "2/3", "rev-vdW-DF2": [0.39, 0.87, 3.9, 5.5, 6.6], "r²SCAN+rVV10": [0.35, 0.93, 3.3, 5.0, 6.2], "optB88-vdW": [0.33, 0.78, 4.9, 6.3, 7.3], "RPBE": [0.49, 0.9, 3.6, 5.3, 6.4], "bonds_at_the_saddle": "C–C 2.23 Å", "log10_prefactor": 13.2}, {"step": "C* + H* → CH*", "times": "4/3", "rev-vdW-DF2": [-0.78, 0.44, 8.9, 9.7, 10.3], "r²SCAN+rVV10": [-0.83, 0.5, 8.3, 9.2, 9.9], "optB88-vdW": [-0.74, 0.45, 8.9, 9.7, 10.3], "RPBE": [-0.88, 0.42, 9.1, 9.9, 10.5], "bonds_at_the_saddle": "C–H 1.82 Å", "log10_prefactor": 13.6}, {"step": "CH* + H* → CH2*", "times": "2", "rev-vdW-DF2": [-0.23, 0.39, 9.4, 10.1, 10.6], "r²SCAN+rVV10": [-0.24, 0.44, 8.8, 9.6, 10.2], "optB88-vdW": [-0.27, 0.38, 9.4, 10.1, 10.6], "RPBE": [-0.42, 0.29, 10.4, 11.0, 11.3], "bonds_at_the_saddle": "C–H 1.67 Å", "log10_prefactor": 13.5}, {"step": "CH2* + H* → CH3*", "times": "2", "rev-vdW-DF2": [-0.15, 0.83, 4.8, 6.3, 7.4], "r²SCAN+rVV10": [-0.12, 0.83, 4.8, 6.3, 7.4], "optB88-vdW": [-0.17, 0.91, 3.9, 5.6, 6.8], "RPBE": [-0.5, 0.79, 5.3, 6.7, 7.7], "bonds_at_the_saddle": "C–H 1.68 Å", "log10_prefactor": 13.6}, {"step": "Al(N(CH3)2)2* + CH3* → Al(N(CH3)2)2(CH3)*", "times": "2", "rev-vdW-DF2": [-0.33, 0.39, 8.1, 8.8, 9.3], "r²SCAN+rVV10": [-0.41, 0.32, 8.8, 9.4, 9.8], "optB88-vdW": [-0.36, 0.42, 7.7, 8.5, 9.0], "RPBE": [-0.11, 0.56, 6.2, 7.3, 8.0], "bonds_at_the_saddle": "Al–C 3.92 Å", "log10_prefactor": 12.2}, {"step": "Al(N(CH3)2)2(CH3)* → Al(N(CH3)2)2(CH3)(g)", "times": "2", "rev-vdW-DF2": [2.61, 2.61, -6.7, -2.0, 1.2], "r²SCAN+rVV10": [2.8, 2.8, -8.8, -3.7, -0.2], "optB88-vdW": [2.64, 2.64, -7.0, -2.3, 1.0], "RPBE": [1.1, 1.1, 9.4, 11.2, 12.5], "log10_prefactor": 20.9}]}]}, "competing_reactions": {"fastest_steps_of_each_reactant_and_ligand": {"Ti(CH3)2Cp2*": [{"step": "Ti(CH3)2Cp2* → Ti(CH3)2Cp2(g)", "rev-vdW-DF2": [0.65, 0.65, 11.1, 12.1, 12.8], "r²SCAN+rVV10": [0.68, 0.68, 10.8, 11.8, 12.6], "optB88-vdW": [0.75, 0.75, 10.1, 11.3, 12.1], "RPBE": [-0.19, 0.0, 13.0, 13.1, 13.1], "log10_prefactor": 17.8}, {"step": "Ti(CH3)2Cp2* → Ti(CH3)Cp2* + CH3*", "values": "as above"}, {"step": "Ti(CH3)2Cp2* → Ti(CH2)(CH3)Cp2* + H*", "rev-vdW-DF2": [-0.22, 1.14, 1.9, 3.7, 5.1], "r²SCAN+rVV10": [-0.24, 1.18, 1.5, 3.4, 4.8], "optB88-vdW": [-0.18, 1.17, 1.6, 3.5, 4.9], "RPBE": [0.45, 1.49, -1.8, 0.7, 2.4], "bonds_at_the_saddle": "C–H 1.49 Å", "log10_prefactor": 13.8}], "Al(N(CH3)2)3*": [{"step": "Al(N(CH3)2)3* → Al(N(CH3)2)2* + N(CH3)2*", "values": "as above"}, {"step": "Al(N(CH3)2)3* → Al(N(CH3)2)3(g)", "rev-vdW-DF2": [2.68, 2.68, -8.0, -3.2, 0.2], "r²SCAN+rVV10": [2.85, 2.85, -9.8, -4.7, -1.1], "optB88-vdW": [2.7, 2.7, -8.3, -3.4, 0.0], "RPBE": [0.92, 0.92, 10.7, 12.2, 13.1], "log10_prefactor": 20.4}], "H2*": [{"step": "H2* → H2(g)", "values": "as above"}, {"step": "H2* → 2 H*", "values": "as above"}], "CH3*": [{"step": "CH3* → CH2* + H*", "values": "as above"}, {"step": "CH3* → CH3(g)", "rev-vdW-DF2": [1.94, 1.94, -4.3, -0.9, 1.4], "r²SCAN+rVV10": [1.76, 1.76, -2.4, 0.7, 2.8], "optB88-vdW": [1.95, 1.95, -4.4, -1.0, 1.3], "RPBE": [1.61, 1.61, -0.8, 2.0, 3.9], "log10_prefactor": 16.1}], "(Cp)*": [{"step": "(Cp)* → cyclo[CCHCHCHCH]* + H*", "rev-vdW-DF2": [0.5, 1.02, 3.6, 5.2, 6.3], "r²SCAN+rVV10": [0.49, 1.0, 3.8, 5.3, 6.4], "optB88-vdW": [0.48, 1.1, 2.7, 4.4, 5.6], "RPBE": [0.67, 1.22, 1.5, 3.4, 4.8], "bonds_at_the_saddle": "C–H 1.64 Å", "log10_prefactor": 14.1}], "N(CH3)2*": [{"step": "N(CH3)2* → CH3NCH2* + H*", "values": "as above"}]}, "the_precursor_alone": {"about": "One dose and purge of the precursor on the clean face at 400 °C, in rev-vdW-DF2's simulation.", "gases_given_off_less_taken_up_per_nm2": {"H2(g)": 8.0, "Ti(CH3)2Cp2(g)": -1.3, "AlCp(g)": 0.081, "CpH(g)": 0.0079}, "left_on_each_nm2": {"CCC*": 3.2, "Ti(cyclo[CCHCHCHCH])*": 0.93, "C*": 0.21, "Al*": 0.2, "Ti(Cp)*": 0.14}, "one_of_its_routes": "Ti(CH3)2Cp2(g) → Ti(cyclo[CCHCHCHCH])* + 7/3 CCC* + 6 H2(g)", "steps": [{"step": "Ti(CH3)2Cp2(g) → Ti(CH3)2Cp2*", "values": "as above"}, {"step": "Ti(CH3)2Cp2* → Ti(CH3)Cp2* + CH3*", "values": "as above"}, {"step": "Ti(CH3)Cp2* → TiCp2* + CH3*", "values": "as above"}, {"step": "TiCp2* → Ti(Cp)* + (Cp)*", "values": "as above"}, {"step": "Ti(Cp)* → Ti(cyclo[CCHCHCHCH])* + H*", "values": "as above"}, {"step": "(Cp)* → cyclo[CCHCHCHCH]* + H*", "values": "as above"}, {"step": "cyclo[CCHCHCHCH]* → cyclo[CCCHCHCH]* + H*", "rev-vdW-DF2": [-0.14, 0.92, 4.7, 6.1, 7.1], "r²SCAN+rVV10": [-0.17, 1.07, 3.1, 4.8, 6.0], "optB88-vdW": [-0.07, 0.99, 3.9, 5.5, 6.6], "RPBE": [0.19, 1.23, 1.4, 3.4, 4.9], "bonds_at_the_saddle": "C–H 1.39 Å", "log10_prefactor": 14.2}, {"step": "cyclo[CCCHCHCH]* → CCHCHCHC*", "rev-vdW-DF2": [0.36, 0.56, 7.5, 8.5, 9.2], "r²SCAN+rVV10": [0.41, 0.64, 6.6, 7.8, 8.6], "optB88-vdW": [0.35, 0.49, 8.2, 9.1, 9.7], "RPBE": [0.61, 0.61, 6.8, 8.0, 8.9], "bonds_at_the_saddle": "C–C 2.10 Å", "log10_prefactor": 13.4}, {"step": "CCHCHCHC* → CHCHC* + CHC*", "rev-vdW-DF2": [0.39, 1.22, 0.8, 2.9, 4.4], "r²SCAN+rVV10": [0.36, 1.29, 0.0, 2.3, 3.9], "optB88-vdW": [0.29, 1.16, 1.4, 3.4, 4.9], "RPBE": [0.49, 1.27, 0.2, 2.5, 4.1], "bonds_at_the_saddle": "C–C 2.16 Å", "log10_prefactor": 13.6}, {"step": "CHCHC* → CCHC* + H*", "rev-vdW-DF2": [0.21, 1.04, 3.6, 5.3, 6.5], "r²SCAN+rVV10": [0.29, 1.17, 2.1, 4.1, 5.5], "optB88-vdW": [0.2, 1.07, 3.3, 5.0, 6.3], "RPBE": [0.38, 1.18, 2.0, 4.0, 5.4], "bonds_at_the_saddle": "C–H 1.58 Å", "log10_prefactor": 14.4}, {"step": "CCHC* → CCC* + H*", "rev-vdW-DF2": [-0.05, 1.43, -0.7, 1.8, 3.5], "r²SCAN+rVV10": [-0.15, 1.52, -1.5, 1.1, 2.9], "optB88-vdW": [-0.06, 1.46, -1.0, 1.5, 3.3], "RPBE": [0.0, 1.5, -1.4, 1.2, 3.0], "bonds_at_the_saddle": "C–H 1.32 Å", "log10_prefactor": 14.4}, {"step": "CH3* → CH2* + H*", "times": "2", "values": "as above"}, {"step": "CH2* → CH* + H*", "times": "2", "values": "as above"}, {"step": "CH* → C* + H*", "times": "4/3", "values": "as above"}, {"step": "2 CH* → C2H2*", "times": "1/3", "values": "as above"}, {"step": "C2H2* → CHC* + H*", "times": "1/3", "values": "as above"}, {"step": "CHC* → C2* + H*", "times": "4/3", "values": "as above"}, {"step": "C2* + C* → CCC*", "times": "4/3", "values": "as above"}, {"step": "2 H* → H2*", "times": "6", "values": "as above"}, {"step": "H2* → H2(g)", "times": "6", "values": "as above"}]}, "by_thermodynamics": {"about": "Each reactant's most favourable overall reaction by itself or with the film, whatever its rate, among the calculated solids and this network's gases, by rev-vdW-DF2's free energy at 300 °C.", "Ti(CH3)2Cp2": {"reaction": "11 Al3Ti(s) + Ti(CH3)2Cp2(g) → 12 TiC(s) + 33 Al(s) + 8 H2(g)", "electronic energy, and free energy at 200, 300 and 400 °C with each gas at 1 bar, in eV": {"rev-vdW-DF2": [-4.27, -10.56, -11.47, -12.38], "r²SCAN+rVV10": [-3.95, -10.24, -11.15, -12.06], "optB88-vdW": [-4.44, -10.72, -11.63, -12.54], "RPBE": [0.05, -6.24, -7.14, -8.06]}, "agreement": "The functionals agree on the sign at 300 °C, where they differ by up to 4.49 eV, or 43% of its mean size."}, "Al(N(CH3)2)3": {"reaction": "12 Al3Ti(s) + [Al(N(CH3)2)3]2(g) → 6 AlN(s) + 12 TiC(s) + 32 Al(s) + 18 H2(g)", "electronic energy, and free energy at 200, 300 and 400 °C with each gas at 1 bar, in eV": {"rev-vdW-DF2": [-12.85, -26.69, -28.69, -30.73], "r²SCAN+rVV10": [-12.94, -26.78, -28.79, -30.83], "optB88-vdW": [-14.06, -27.9, -29.91, -31.94], "RPBE": [-6.8, -20.64, -22.64, -24.68]}, "agreement": "The functionals agree on the sign at 300 °C, where they differ by up to 7.27 eV, or 26% of its mean size."}, "H2": "none"}, "decomposition_in_the_gas": {"method": "Single points in Gaussian bases in our DFT code, on PBE0-D3(BJ) structures, for the single steps that a search with the learned potential OrbMol-v2 found likeliest. Saddles have transition-state theory's rates, and bonds that break without one a ceiling, from rejoining at every collision. The rates are for 10 Pa of the vapour in 100 Pa of N2, and are forward ones alone, so less is lost where the products rejoin. Surfaces, chains and routes of several steps aren't counted, and can be far faster. Against 5 measured rates of silanes' and aluminium alkyls' eliminations at high pressure, the rates were off by a mean factor of 18.1 in ωB97M-V, 19.8 in PBE0-D3(BJ) and 86.0 in r²SCAN-D4. As free-energy barriers, in ωB97M-V, 8 differences between them of over 0.2 eV (0.68 on average) were 29% off, and 100% had the right sign. So ωB97M-V missed our pass mark (tenfold, with differences under 50% off and 85% right in sign). No transition metal's rate was checked, nor the slowing at low pressure. These rates aren't in the simulation.", "Ti(CH3)2Cp2": {"fastest_at_400_°C": "Ti(CH3)2Cp2 → Ti(CH3)Cp2 + CH3", "log10 of a ceiling on the calculated channels' forward rate per second at 200, 300 and 400 °C": {"ωB97M-V": [1.0, 4.1, 6.0], "PBE0-D3(BJ)": [1.0, 4.1, 6.0], "r²SCAN-D4": [0.5, 3.6, 5.8], "ωB97M(2)": [-0.6, 2.1, 4.5], "CCSD(T)": [-0.4, 2.2, 4.4]}}, "Al(N(CH3)2)3": {"fastest_at_400_°C": "Al(N(CH3)2)3 → AlH(N(CH3)2)2 + CH3NCH2", "doubts": ["These are the rates of the route through single Al(N(CH3)2)3 alone, and neither the vapour's rate nor a ceiling on it: at 300 °C it's mostly oligomers, which may decompose far faster by themselves.", "Some of these results are doubtful; see the notes after them."], "log10 of the calculated channels' forward rate per second at 200, 300 and 400 °C": {"ωB97M-V": [-10.5, -5.0, -1.2], "PBE0-D3(BJ)": [-9.6, -4.3, -0.5], "r²SCAN-D4": [-8.3, -3.2, 0.4], "ωB97M(2)": [-10.5, -5.0, -1.2], "CCSD(T)": [-10.8, -5.3, -1.4]}, "notes_on_the_results": {"doubts": ["The splitting of Al2(N(CH3)2)6 isn't counted as decomposition. In ωB97M-V, under 0.1% of the formula units in 10 Pa are single Al(N(CH3)2)3 at 100 °C, and 16.8% at 400 °C. The total lacks their reactions with each other, and the oligomers' own channels."]}}, "H2": {"fastest_at_400_°C": "H2 → 2 H", "log10 of a ceiling on the calculated channels' forward rate per second at 200, 300 and 400 °C": {"ωB97M-V": [-39.8, -31.6, -25.8], "PBE0-D3(BJ)": [-38.0, -30.1, -24.5], "r²SCAN-D4": [-39.4, -31.3, -25.6], "ωB97M(2)": [-39.8, -31.6, -25.8], "CCSD(T)": [-40.2, -31.9, -26.1]}}}}, "simulated_growth": {"about": "Simulated every 25 °C. Growth is the metal's atoms a nm² in the last cycle, and counts from 0.15. It's unlimited, as in chemical vapour deposition, if it's over 30 or if a dose of the precursor by itself still deposits over a quarter as much after 200 to 1,900 s of it, on the shared steps, which lack any traps or routes that this cycle's add. That deposit may then still be changing, by tenfold or more. What one reactant deposits otherwise is named at about that share, and etching is a net loss of the metal. Such rates assume an endless supply of gas. Self-limited growth needn't be saturated, since the cycle may clear the residues that stop a reactant by itself. A window is where growth is self-limited, the metal's share of the deposit is within 9 at.% of the film's, the precursor doesn't go on depositing with its residues, and no foreign solid is named. One is named only if it's favoured at the end of every dose (in unlimited growth, of the precursor's), among the elements and the incomplete set of compounds, nearly all binary, that were calculated. The face also has to hold over one atom a nm² of each of its foreign elements, even if only in whole ligands, so a solid may be favoured within a window too. Of several, the one that gains most for each of its atoms is named, though another may be more stable. All four functionals put every checked deposition from a halide, a carbonyl or RuO4 too far uphill, by about half of its enthalpy's mean size, so a lack of growth, or etching, may be false even where they agree.", "doubt": "The precursor's carbon has no sink in the model's main runs, so any that stays shuts the face, and limits the growth by assumption. A lack of deposition by the precursor alone, or a window's upper end, is therefore no sign that it's stable. In the other limit, if its carbon can also become graphite with no barrier, which may be too easy, the precursor alone first goes on depositing at 400 °C in rev-vdW-DF2. Only bare C atoms and chains become graphite, so any other fragments can jam the face, and delay that by over 100 K. Near or below the simulated amounts of N*, DFT's layers rebuild the face or react, so their saturation is unsure, and a real face may go on reacting.", "rev-vdW-DF2": {"outcomes": {"50 to 125 °C": "no growth of Al3Ti, with solid TiC favoured", "150 to 600 °C": "no growth of Al3Ti, with solid AlN favoured", "625 to 650 °C": "no growth of Al3Ti, with solid TiC favoured"}, "°C": [100, 150, 200, 250, 300, 350, 400], "Ti in a cycle": [0, 0, 0, 0, 0, 0, 0], "Al in a cycle": [0, 0, 0, 0.84, 0.082, 0.12, 0.36], "Ti from the precursor alone, with no sink for its carbon": [0, 0, 0, 0, 0, 0.015, 0], "Ti from the precursor alone, if its residues can form solids, and its carbon graphite, with no barrier": [0, 0, 0, 0, 0, 0.033, 0.52], "still_changing_in_the_last_cycle": "75, 250 to 275, 350 and 450 to 500 °C", "where_the_film_loses_almost_only_Al,_which_can't_last": "50 °C", "C left in broken ligands by its first dose": [2.8, 3.5, 5.0, 7.3, 9.5, 14, 15], "at_400_°C_where_the_cycles_give_no_growth": {"left_on_each_nm2": {"Al*": 9.4, "CCC*": 5.3, "N*": 1.4, "Al(N(CH3)2)2*": 0.87}, "most_limiting_step": "CH3NCH2* → CH3NCH2(g), in the dose and purge of Al(N(CH3)2)3. Its barrier on the bare face is 1.36 eV. Made ten times faster both ways, it raises the growth a few cycles later from 2.4e-07 to 1.6e-05, the most of 63 tried that pile up no residue. Over the last 20 of 200 more cycles the mean growth is 2.1e-05 with that haste, and 2.4e-07 without."}}, "r²SCAN+rVV10": {"outcomes": {"50 to 150 °C": "no growth of Al3Ti, with solid TiC favoured", "175 to 300 °C": "no growth of Al3Ti, with solid AlN favoured", "325 to 375 °C": "the cycles deposit an excess of the co-reactant's metal, with solid AlN favoured", "400 °C": "no growth of Al3Ti, with solid AlN favoured", "425 to 450 °C": "the cycles deposit an excess of the co-reactant's metal, with solid AlN favoured", "475 to 650 °C": "no growth of Al3Ti, with solid AlN favoured"}, "°C": [100, 150, 200, 250, 300, 350, 400], "Ti in a cycle": [0, 0, 0, 0, 0, 0, 0], "Al in a cycle": [0, 0.012, 0, 0, 0.73, 1.4, 0.9], "Ti from the precursor alone, with no sink for its carbon": [0, 0, 0, 0, 0, 0, 0.021], "Ti from the precursor alone, if its residues can form solids, and its carbon graphite, with no barrier": [0, 0, 0, 0, 0, 0, 0.065], "still_changing_in_the_last_cycle": "200, 300, 375 to 400 and 500 to 575 °C", "C left in broken ligands by its first dose": [3.4, 3.5, 3.6, 4.0, 5.4, 8.3, 10], "at_400_°C_where_the_cycles_give_no_growth": {"left_on_each_nm2": {"Al*": 5.7, "CCC*": 5.3, "N*": 2.8, "Al(N(CH3)2)2*": 0.67}, "most_limiting_step": "The face is still slowly filling with C, of which the doses remove less than they bring."}}, "optB88-vdW": {"outcomes": {"50 to 175 °C": "no growth of Al3Ti, with solid TiC favoured", "200 to 525 °C": "no growth of Al3Ti, with solid AlN favoured", "550 to 650 °C": "no growth of Al3Ti, with solid TiC favoured"}, "°C": [100, 150, 200, 250, 300, 350, 400], "Ti in a cycle": [0, 0, 0, 0, 0, 0, 0], "Al in a cycle": [0, 0.0056, 0, 0, 0.0082, 0, 0.19], "Ti from the precursor alone, with no sink for its carbon": [0, 0, 0, 0, 0, 0.019, 0], "Ti from the precursor alone, if its residues can form solids, and its carbon graphite, with no barrier": [0, 0, 0, 0, 0.0052, 0.11, 1.4], "still_changing_in_the_last_cycle": "325, 400 and 450 to 500 °C", "C left in broken ligands by its first dose": [4.1, 3.9, 5.0, 6.6, 8.7, 13, 15], "at_400_°C_where_the_cycles_give_no_growth": {"left_on_each_nm2": {"Al*": 12, "CCC*": 5.3, "N*": 1.1, "Al(N(CH3)2)2*": 0.98}, "most_limiting_step": "C2H2* → C2H2(g), in the dose and purge of H2. Its barrier on the bare face is 2.22 eV. Made ten times faster both ways, it raises the growth a few cycles later from 4.5e-05 to 0.00073, the most of 43 tried that pile up no residue. Over the last 20 of 200 more cycles the mean growth is 0.00074 with that haste, and 4.5e-05 without."}}, "RPBE": {"outcomes": {"50 to 175 °C": "no growth of Al3Ti, with solid TiC favoured", "200 to 275 °C": "no growth of Al3Ti", "300 to 375 °C": "no growth of Al3Ti, with solid TiC favoured", "400 °C": "no growth of Al3Ti, with solid Al4C3 favoured; the co-reactant by itself, from the clean face, goes on depositing its own metal", "425 to 550 °C": "the cycles deposit an excess of the co-reactant's metal, with solid Al4C3 favoured; the co-reactant by itself, from the clean face, goes on depositing its own metal", "575 to 650 °C": "the cycles deposit an excess of the co-reactant's metal; the co-reactant by itself, from the clean face, goes on depositing its own metal"}, "°C": [100, 150, 200, 250, 300, 350, 400], "Ti in a cycle": [0, 0, 0, 0, 0, 0, 0.0053], "Al in a cycle": [-0.024, -0.054, 0, 0, 0, 0.012, 0.86], "Ti from the precursor alone, with no sink for its carbon": [0, 0, 0, 0, 0, 0, 0.012], "Ti from the precursor alone, if its residues can form solids, and its carbon graphite, with no barrier": [0, 0, 0, 0, 0, 0, 0.025], "atoms from Al(N(CH3)2)3 alone, in one dose after a long exposure of the clean face": [0, 0, 0, 0, 0, 0, 1.8], "still_changing_in_the_last_cycle": "150 to 175 and 375 to 475 °C", "where_the_film_loses_almost_only_Al,_which_can't_last": "75 to 125 °C", "C left in broken ligands by its first dose": [0, 0, 0, 0, 0, 0.0074, 0.037], "at_400_°C_where_the_cycles_give_no_growth": {"left_on_each_nm2": {"Al*": 9.5, "CCC*": 0.74, "N*": 0.16}, "most_limiting_step": "The face is still slowly filling with C, of which the doses remove less than they bring."}}, "rev-vdW-DF2, if every adsorbate crowds every other": {"50 to 375 °C": "no growth of Al3Ti, with solid TiC favoured", "400 to 425 °C": "no growth of Al3Ti, with solid C favoured", "450 °C": "no growth of Al3Ti, with solid AlN favoured; the co-reactant by itself, from the clean face, goes on depositing its own metal", "475 to 575 °C": "the cycles deposit an excess of the co-reactant's metal, with solid AlN favoured; the co-reactant by itself, from the clean face, goes on depositing its own metal", "600 °C": "the cycles deposit an excess of the co-reactant's metal, off the film's composition, with solid C favoured; the co-reactant by itself, from the clean face, goes on depositing its own metal", "625 to 650 °C": "no growth of Al3Ti, with solid TiC favoured; the co-reactant by itself, from the clean face, goes on depositing its own metal"}}, "one_simulated_cycle": {"about": "Cycle 100 of rev-vdW-DF2's simulation at 400 °C, on each nm². Only the largest amounts are given.", "doses": [{"dose": "Ti(CH3)2Cp2", "gases_given_off_less_taken_up": {"CH3NCH2(g)": 0.068, "H2(g)": 0.033}, "left_after_its_purge": {"Al*": 9.4, "CCC*": 5.3, "N*": 1.4, "Al(N(CH3)2)2*": 0.83}, "change_in_solids": {"Al(s)": 0.038}}, {"dose": "Al(N(CH3)2)3", "gases_given_off_less_taken_up": {"AlH(N(CH3)2)2(g)": 8.3, "CH3NCH2(g)": 8.2, "Al(N(CH3)2)3(g)": -5.8, "[Al(N(CH3)2)3]2(g)": -1.4, "H2(g)": 0.0075}, "left_after_its_purge": {"Al*": 9.4, "CCC*": 5.3, "Al(N(CH3)2)2*": 1.6, "N*": 1.4}, "change_in_solids": {"Al(s)": -0.25}}, {"dose": "H2", "gases_given_off_less_taken_up": {"HN(CH3)2(g)": 0.9, "H2(g)": -0.39, "CH3NCH2(g)": 0.21, "AlH(N(CH3)2)2(g)": 0.057, "Al(N(CH3)2)3(g)": 0.049, "C2H2(g)": 0.0067, "AlH2(N(CH3)2)(g)": 0.0053}, "left_after_its_purge": {"Al*": 9.4, "CCC*": 5.3, "N*": 1.4, "Al(N(CH3)2)2*": 0.87}, "change_in_solids": {"Al(s)": 0.57}}], "atoms_still_piling_up_in_each_cycle": {"N": 0.0061}}, "simulated_window_up_to_400_°C": {"rev-vdW-DF2": "none", "r²SCAN+rVV10": "none", "optB88-vdW": "none", "RPBE": "none", "agreement": "No functional has one.", "rev-vdW-DF2, if every adsorbate crowds every other": "none"}}